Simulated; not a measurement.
{"formula": "Hf2Co12Si7", "space_group": "P-6", "property": "orbital make-up of the electronic states", "method": {"name": "r²SCAN, with Löwdin's projections of the states", "program": "our DFT code", "known_error": "In our tests on 61 crystals, our DFT code and VASP agreed within 0.05 eV on a centre and 1 point on a share nine times in ten, but another choice of orbitals often changes a share by 10 to 60% of itself, and typically moves a centre by 0.1 eV, or by 0.3 for an early metal's d and 0.7 for a metal's p."}, "notes": ["Our DFT code projects the states on free atoms' orbitals, made orthogonal by Löwdin's method, and our own script averages over energy, so counts and shares are approximate.", "A shell's centre is the mean energy of the middle 80% of its filled states, over all its element's atoms, and its marks are the means around their 10% and 90% points. Its count includes its share of the bonds, so a formally empty shell has one too.", "Energies are from the Fermi level, and states are counted down to −12 eV, or −17 for Hf 5d and Si 3p. A shell may have gaps between its marks, so its centre is a mean and needn't be a level. Weight in a distant band can pull a mark far out, and the centre too.", "Densities of states are of both spins, and are converged to about 5%, except beside narrow peaks and in dips. Those at the Fermi level are averaged over about 0.1 eV, so beside a steep edge they take in its tail.", "The rest of the states lies in shells that aren't named, such as most elements' outer s, or in no orbital, as between the atoms. Most metals' empty p shells aren't projected on, so their neighbours' counts and shares take in part of that weight.", "These states are calculated without spin–orbit coupling, which would split Hf 5d.", "The remaining notes are on the crystal's structure and ground state.", "r²SCAN puts the magnetic metals Cr, Fe and Co too low in energy beside many of their compounds, so one that has been made can seem unstable, most of all where that element is among its competing phases.", "r²SCAN can give a metal moments that are too large, or that the real one lacks, and can choose the wrong order."], "values": {"filled_shells": {"Hf 5d": {"electrons_per_atom": 3.1, "centre_eV": -2.95, "lower_mark_eV": -7.5, "upper_mark_eV": -0.5}, "Co 3d": {"electrons_per_atom": 8.0, "centre_eV": -2.03, "lower_mark_eV": -4.2, "upper_mark_eV": -0.6}, "Si 3p": {"electrons_per_atom": 3.0, "centre_eV": -4.21, "lower_mark_eV": -6.6, "upper_mark_eV": -1.6}}, "states_at_the_fermi_level_per_eV_per_atom": 0.54, "mean_states_per_eV_per_atom_in_ranges_from_the_fermi_level": {"−1.5 to 0 eV": 1.33, "−0.3 to 0 eV": 0.68, "0 to 0.3 eV": 0.39, "0 to 1.5 eV": 0.52}, "shares_at_the_fermi_level_percent": {"Co 3d": 71, "Si 3p": 11, "Hf 5d": 11, "the rest": 8}, "states_at_the_fermi_level_per_eV_per_atom_of_its_element": {"Hf 5d": 0.62, "Co 3d": 0.67, "Si 3p": 0.18}}, "structure": {"cell": {"a": 8.932, "c": 3.586}, "sites": [["Hf", "1a", 0, 0, 0], ["Hf", "1d", "1/3", "2/3", 0.5], ["Co", "3j", 0.1024, 0.3905, 0], ["Co", "3j", 0.3857, 0.2069, 0], ["Co", "3k", 0.0486, 0.7668, 0.5], ["Co", "3k", 0.5508, 0.119, 0.5], ["Si", "1e", "2/3", "1/3", 0], ["Si", "3j", 0.0724, 0.6218, 0], ["Si", "3k", 0.2607, 0.0409, 0.5]], "relaxed_in": "r²SCAN", "starting_structure": "a calculated one from the Alexandria database"}, "ground_state": {"method": "r²SCAN", "program": "our DFT code", "energy_above_hull_meV_per_atom": 18, "magnetic_order": "ferromagnetic"}, "notes_on_the_results": {"notes": ["Within 1.5 eV of the Fermi level the density of states, per eV and atom and averaged over about 0.1 eV, is highest (1.93) at −0.90 eV. It stays above half of that from −2.78 to −0.38 eV, which reaches beyond those 1.5 eV. Within 1.5 eV of the Fermi level it is lowest (0.27) at +0.35 eV."]}, "run_times": {"this_property": ["Our DFT code, r²SCAN single point with density of states (21 atoms, 250 k-points, 1,458-point k-mesh for the density of states, spin-polarised): 3.6 min on 16 vCPUs (AMD EPYC)."]}}